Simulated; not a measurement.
{"step": "O2* → 2 O*", "face": "TaSi₂(10-12)", "about": "Part of a network of reactions for the thermal atomic layer deposition of TaSi2 on itself. The slab was cut from the crystal at rev-vdW-DF2's lattice (a = 4.800, c = 6.586 Å), and is 7.6 Å thick, with its lowest 52% of atoms held and Si outermost. In rev-vdW-DF2 it had the lowest surface energy of 24 endings of 6 low-index faces that aren't polar, each in its smallest cell, at chemical potentials midway between those of the film's equilibria with its two neighbouring solids. In rev-vdW-DF2's tests of this slab with Cl, CO and an adatom, a finer k-mesh than the energies' moved an energy of adsorption by up to 0.009 eV (0.6%), a wider cell (where the site was the same) by 0.01 eV (0.7%), and more held layers by 0.06 eV (3.8%), where the percentages are of those energies' mean size.", "method": "Plane-wave PAW DFT in our DFT code. rev-vdW-DF2 made the structures and vibrations, from starts that learned potentials proposed, and r²SCAN+rVV10, optB88-vdW and RPBE are single points on those structures. optB88-vdW is close kin to rev-vdW-DF2, so their agreement shows little, and RPBE has no dispersion, so it binds large fragments too weakly. A star marks what is adsorbed. Each fragment is alone in its cell on a clean face, where a film that grows is crowded and rough. Energies are electronic, with no zero-point energy unless they say so. The slab is Ta27Si60, with its lowest 45 atoms held, in a cell of 1.53 nm² by 22.5 Å, with a dipole correction. Its k-mesh is 2×2 shifted for structures and 3×3 shifted for energies, which are extrapolated from a Gaussian smearing of 0.2 eV. Each energy had a search for lower electronic states. rev-vdW-DF2's also tested for a magnet, and the other methods have spin only where it found one. Wavenumbers are with the slab held still, so by the reduced mass the stretch of a bond to one of its atoms is too low, by up to about half where that atom is much the lighter. Reactants and products are each at their lowest found, and apart, from runs that aren't among those timed here. For a metal complex that any cycle doses, a whole silane, H2, O2, O3 and N2O, that is only among the forms in which it lands from the gas. Free molecules and solids were relaxed in rev-vdW-DF2 too, in cells and meshes of their own, and each method has one cutoff for them and the slab. Atoms count as bonded within 1.22 times the sum of their covalent radii plus 0.1 Å, and hollows of different stacking aren't told apart.", "search": "The learned potential PET-MAD began 18 scans and 40 guesses with the bonds half made, and refined the lowest, which it also tried at 24 other places. Another learned potential climbed from 32 copies of the lowest tops. DFT tried 2 of the lowest paths, and a lower one may exist. Moves between sites and conformers are taken to be faster than the step. One calculator jumped between all these structures, which is the likely cause of any warning on its trajectory's energy.", "known_errors": ["Against 15 barriers of small molecules on Ru, Rh, Ir and NiAl, derived from measurements (three are those of functionals that match molecular beams, one of them RPBE), the mean absolute error was 0.41 eV (46% of the mean size) in rev-vdW-DF2, 0.50 (55%) in r²SCAN+rVV10, 0.35 (39%) in optB88-vdW and 0.16 (18%) in RPBE. On average rev-vdW-DF2 put the 7 from the gas 0.56 eV (77%) too low, the 5 splittings on the surface 0.29 eV (31%) too low and the 3 recombinations 0.28 eV (22%) too high. In rev-vdW-DF2, 29 differences between them of over 0.2 eV (0.87 on average) were 58% off, and 86% had the right sign. So rev-vdW-DF2 missed our pass mark (0.2 eV and 25%, with differences under 50% off and 85% right in sign). RPBE met it. Trends between faces are barely tested. No measured case had a halogen, a precursor or a large ligand, or was on Mo or a silicide.", "A random 162 steps were searched again on PET-MAD alone, about three times as hard and from another seed. In rev-vdW-DF2 its top was over 0.1 eV lower (about 14% of a typical barrier) in 24, and that much higher in 11. Only 10 of the lower ones were converged saddles that lead to the products, and those were at most 0.5 eV lower.", "As a test of the program alone, VASP made r²SCAN+rVV10 single points on the same structures for 1099 steps of smaller fragments without spin. Its barriers differed from our DFT code's by a mean 0.004 eV (0.6% of their mean size), and by at most 0.03."], "outcome": "On the lowest proposed path DFT found no saddle, and its start relaxed straight to the products. The top is no stationary point: DFT relaxed it with its reacting coordinates held where PET-MAD's path was highest, and with springs on any other bond within the adsorbate that was about to part.", "top_above_the_free_molecule_eV": {"rev-vdW-DF2": -2.86, "r²SCAN+rVV10": -2.7, "optB88-vdW": -2.98, "RPBE": -2.07, "range": "0.91 eV, 34% of their mean size (0.28 eV without RPBE)", "signs": "agree"}, "rates": {"about": "By transition-state theory, at kT/h over the highest in free energy of the top and the two sides, with no tunnelling, diffusion or count of equivalent paths. Where two fragments meet, a constant is per site, and is to be multiplied by both coverages. The adsorbate's atoms vibrate harmonically on a rigid slab, with imaginary modes and those under 50 cm⁻¹ raised to that, which understates the entropy of what is loosely bound.", "°C": [200, 300, 400], "backward": {"rev-vdW-DF2_zero_point_change_to_the_top_eV": -0.05, "rev-vdW-DF2_prefactor_over_the_top_at_300_°C_per_s": "3.9e+13", "log10_rate_constant_per_s": {"rev-vdW-DF2": [-38.9, -29.6, -23.2], "r²SCAN+rVV10": [-42.3, -32.5, -25.6], "optB88-vdW": [-40.3, -30.8, -24.1], "RPBE": [-35.7, -27.1, -21.0], "range": [6.6, 5.4, 4.6], "range_without_RPBE": [3.4, 2.9, 2.4]}}}, "in_rev-vdW-DF2": {"apart": {"O*": "O to 1 Si and 2 Ta"}, "along_the_path": {"top": {"eV_against_the_top_on_the_structures_mesh": 0.0, "parting_O1–O2_Å": 1.64, "bonded": "O to 1 Si; O to 1 Ta"}, "after": {"eV_against_the_top_on_the_structures_mesh": -4.54, "parting_O1–O2_Å": 2.69, "bonded": "O to 1 Si and 1 Ta; O to 1 Si and 2 Ta"}}, "at_the_top": {"bonds_to_the_slab_Å": {"O1–Si(s)": [1.68], "O2–Ta(s)": [1.97]}, "own_bonds_Å": {"O1–O2": 1.64}, "bader_charge_e": -1.58, "bader_charges_e": {"O1": -0.94, "O2": -0.64}, "work_function_eV": {"clean": 4.94, "with_it": 5.16}, "d_band_centre_of_the_bonded_atoms_when_clean_eV": 0.61, "largest_move_of_a_slab_atom_Å": 0.21, "wavenumbers_cm-1": "410i 101 145 226 536 606", "structure_Å": "O1 0.00 0.00 1.01; O2 -1.16 -1.04 0.50; Si(s) 0.57 0.77 -0.36; Ta(s) -0.40 -1.85 -1.13"}}, "notes": ["O2* has no energy, as it relaxed to 2 O*."], "doubts": ["Some of these results are doubtful; see the notes after them."], "notes_on_the_results": {"doubts": ["O* moves an atom of the slab by 0.77 Å, so it doesn't simply lie on the face as that was cut.", "On PET-MAD the molecule broke as it landed in 36 of 40 tries, so it probably also has a faster way to split than this one."]}, "run_times": ["a search for a fragment's poses with the learned potential PET-MAD (89 atoms): 349 s on 16 vCPUs (AMD EPYC).", "a search for a step's saddles with the learned potential PET-MAD (89 atoms): 1,123 s on 16 vCPUs (AMD EPYC).", "rev-vdW-DF2 search for a saddle and its ends in our DFT code, with the learned potential PET-MAD choosing the steps, 2 runs (89 atoms): 975 to 2,163 s each on 16 vCPUs (AMD EPYC).", "rev-vdW-DF2 relaxation of a slab in our DFT code (87 atoms): 36 s on 16 vCPUs (AMD EPYC).", "rev-vdW-DF2 single point on a slab in our DFT code, with a search for lower electronic states, 3 runs (87 to 89 atoms): 24 to 279 s each on 16 vCPUs (AMD EPYC).", "r²SCAN+rVV10 single point on a slab in our DFT code, with a search for lower electronic states, 2 runs (87 to 89 atoms): 109 to 662 s each on 16 vCPUs (AMD EPYC, Intel Xeon).", "optB88-vdW single point on a slab in our DFT code, with a search for lower electronic states, 2 runs (87 to 89 atoms): 45 to 73 s each on 16 vCPUs (AMD EPYC).", "RPBE single point on a slab in our DFT code, with a search for lower electronic states, 2 runs (87 to 89 atoms): 39 to 64 s each on 16 vCPUs (AMD EPYC).", "searches for saddles and their ends with a learned potential, and not DFT (89 atoms): 36 s on one shared H100.", "rev-vdW-DF2 force constants of an adsorbate by finite differences in our DFT code (89 atoms): 175 s on 16 vCPUs (AMD EPYC)."]}